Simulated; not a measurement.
{"material": "amorphous La₇₁Hf₂₀Al₉ oxide", "family": "amorphous high-κ oxides", "design": {"base": "La", "second": "Al", "second_percent": 9, "third": "Hf", "third_percent": 20, "fourth": null, "fourth_percent": 0, "nitrogen": 0}, "nominal_atomic_percent": {"Al": 3.46, "Hf": 7.69, "La": 27.31, "O": 61.54}, "method": "One cell of this glass, which learned potentials quenched from the melt and DFT then relaxed. One cell's values scatter about the glass's. Springs kept the hot anions from pairing. So fast a quench leaves more disorder than a real glass has, and the composition may really crystallise or unmix. VASP then calculated the cells in r²SCAN+rVV10 at one k-point, without spin. A cell counts as relaxed if no force is over 0.15 eV/Å. A learned potential proposes how the ions follow a strain or a field, and directions in which it slides are pinned. That can leave one cell's modulus a fifth too high. The moduli are Voigt's averages, an upper bound. Neighbours are counted within 1.32 times the cation's usual distance to its three nearest anions, and their means are over the cations. The mean bond length averages each kind of bond's median. The formation energy is from the elements' crystals and molecules, whose runs had their own cutoff and k-meshes, with no correction. The electrons' responses are plain r²SCAN's. The spectrum is of independent electrons on a finer mesh, with the empty bands raised by HSE06's shift. Tauc's line is fitted where α is 30,000 to 200,000 per cm, and no gap is given where it ends well below the cells' lowest transitions. The index is at 633 nm, from ε∞ in a finite field, with that spectrum's dispersion.", "check_against_measurements": {"summary": "Against measurements on dense films and bulk glasses of oxides and oxynitrides, this method's mean error, and its root-mean-square error in a change, were: density 1% low and 5% (45 cases); Young's modulus 18% low and 21% (29 cases); index 1% high and 3% (34 cases); dielectric constant κ 3% low and 37% (76 cases); Tauc gap 13% low and 23% (31 cases, and 1 with no value). Over amorphous materials of all sorts, they were 1% high and 2% for 50 bond lengths, and 1% high and 13% for 53 coordination numbers. No formation energy or thermal conductivity was compared.", "properties": {"density": {"bar": "met", "least_change_taken_as_resolved": "12%"}, "Young's modulus": {"bar": "missed, with an error in a change of 21% (23% among films), against a bar of 11% and 64% for predicting no change", "least_change_taken_as_resolved": "26%"}, "refractive index": {"bar": "missed, with an error in a change of 4.1% among films, against a bar of 3.5% and 19% for predicting no change", "least_change_taken_as_resolved": "7%"}, "dielectric constant κ": {"bar": "missed, with an error in a change of 37% (45% among films), against a bar of 15% and 90% for predicting no change", "least_change_taken_as_resolved": "57%"}, "Tauc gap": {"bar": "missed, with an error in a change of 23%, against a bar of 9% and 39% for predicting no change", "least_change_taken_as_resolved": "26%"}, "mean bond length": {"bar": "missed, with an error in a change of 2.7% among films, against a bar of 2% and 22% for predicting no change", "least_change_taken_as_resolved": "4%"}, "mean coordination number": {"bar": "missed, with an error in a change of 13% (15% among films), against a bar of 10% and 69% for predicting no change", "least_change_taken_as_resolved": "17%"}}}, "known_limit": "In the comparison with measurements, five of nine films with much La or Zr had a calculated κ of 1.6 to 1.8 times the measured one, though two of LaLuO₃ had a third too little. So a rise in κ that comes from adding either may not be real.", "atoms_in_the_cell": {"Al": 4, "Hf": 8, "La": 28, "O": 64}, "density_g_per_cm3": 6.555, "youngs_modulus_gpa": 87.75, "mean_coordination": 6.25, "mean_bond_length_angstrom": 2.357, "formation_energy_ev_per_atom": -3.693, "static_dielectric_constant": 23.246, "refractive_index": 2.034, "tauc_gap_ev": 5.169, "bulk_modulus_gpa": 92.116, "shear_modulus_gpa": 32.712, "electronic_dielectric_constant": 4.014, "hse06_gap_between_levels_at_gamma_ev": 4.707, "failures": [], "structure_from_the_learned_potential": {"cubic_cell_side_angstrom": 11.785, "positions_angstrom": {"Al": [[10.177, 4.175, 4.12], [3.536, 2.06, 1.392], [3.959, 9.77, 5.004], [5.155, 11.275, 2.287]], "Hf": [[7.461, 3.645, 5.088], [6.583, 8.894, 7.362], [8.461, 2.341, 8.198], [5.426, 11.536, 8.56], [9.553, 8.846, 4.839], [2.442, 5.246, 7.181], [0.131, 9.354, 10.246], [0.192, 9.824, 1.808]], "La": [[5.614, 5.262, 0.255], [10.328, 0.447, 4.705], [8.639, 6.109, 2.143], [0.787, 8.939, 6.783], [4.113, 4.285, 3.523], [5.861, 7.282, 4.451], [0.567, 3.184, 1.914], [6.362, 5.62, 8.595], [8.216, 2.072, 2.013], [1.028, 6.399, 4.156], [10.517, 0.661, 11.228], [0.467, 6.444, 0.564], [5.984, 9.13, 11.043], [2.042, 0.212, 3.927], [9.714, 4.126, 10.867], [8.113, 9.993, 2.12], [3.443, 8.328, 1.817], [9.159, 7.835, 10.614], [4.819, 2.783, 7.346], [3.182, 7.71, 9.37], [6.187, 1.914, 10.918], [2.142, 0.336, 7.706], [2.784, 11.34, 11.364], [10.081, 6.083, 7.321], [1.967, 3.255, 10.048], [11.69, 2.814, 6.927], [6.473, 0.172, 5.123], [9.336, 10.475, 7.92]], "O": [[0.013, 11.625, 2.9], [5.655, 2.607, 5.11], [7.284, 3.686, 7.156], [6.524, 1.541, 8.562], [7.698, 7.921, 0.621], [2.477, 10.326, 5.766], [5.475, 3.82, 9.968], [4.358, 0.539, 1.131], [6.228, 7.042, 6.788], [8.102, 7.82, 3.73], [1.833, 5.133, 2.268], [1.37, 7.821, 10.752], [3.664, 8.281, 4.123], [11.041, 8.668, 0.272], [10.714, 10.236, 5.979], [0.746, 0.846, 5.877], [0.322, 4.226, 11.436], [10.131, 10.451, 10.051], [4.354, 11.147, 3.873], [9.958, 6.083, 0.276], [8.221, 1.792, 4.544], [4.739, 3.291, 1.176], [10.364, 9.287, 2.981], [9.563, 1.084, 7.172], [8.47, 10.636, 4.44], [6.038, 11.4, 10.508], [2.334, 5.426, 9.228], [9.028, 0.006, 1.038], [11.015, 8.31, 8.665], [9.977, 3.67, 8.414], [2.162, 1.974, 0.31], [8.714, 5.928, 9.346], [11.232, 2.795, 4.2], [4.965, 9.529, 8.558], [2.78, 2.283, 2.963], [3.803, 0.88, 9.462], [8.625, 4.0, 3.272], [0.364, 5.111, 6.742], [5.259, 6.882, 10.329], [11.027, 7.538, 5.491], [5.57, 9.671, 1.731], [9.413, 4.519, 5.664], [7.632, 4.104, 0.545], [8.519, 8.596, 6.6], [2.338, 3.091, 7.503], [2.321, 7.306, 7.134], [1.075, 8.016, 2.323], [2.225, 10.401, 1.944], [6.682, 0.244, 2.663], [10.893, 5.417, 3.095], [6.367, 5.067, 4.235], [3.705, 9.228, 11.324], [7.567, 8.8, 9.173], [8.595, 1.999, 10.199], [0.504, 10.883, 11.695], [5.586, 9.5, 5.617], [10.257, 2.541, 0.946], [4.452, 5.019, 7.356], [4.463, 0.416, 6.856], [0.577, 1.596, 9.127], [2.728, 5.143, 5.085], [4.849, 6.308, 2.2], [1.553, 10.1, 8.963], [7.056, 10.968, 7.378]]}}, "structure_relaxed_by_dft": {"cubic_cell_side_angstrom": 11.777, "positions_angstrom": {"Al": [[10.157, 4.187, 4.103], [3.52, 2.046, 1.389], [3.95, 9.773, 5.002], [5.151, 11.263, 2.289]], "Hf": [[7.443, 3.652, 5.07], [6.568, 8.9, 7.363], [8.464, 2.34, 8.182], [5.421, 11.54, 8.565], [9.552, 8.85, 4.854], [2.455, 5.249, 7.169], [0.153, 9.325, 10.252], [0.186, 9.84, 1.81]], "La": [[5.613, 5.246, 0.242], [10.308, 0.45, 4.695], [8.605, 6.124, 2.167], [0.79, 8.927, 6.793], [4.11, 4.292, 3.507], [5.84, 7.288, 4.448], [0.564, 3.166, 1.919], [6.373, 5.618, 8.576], [8.246, 2.047, 1.999], [1.033, 6.396, 4.164], [10.54, 0.644, 11.209], [0.417, 6.43, 0.615], [5.973, 9.131, 11.054], [2.039, 0.222, 3.919], [9.728, 4.102, 10.848], [8.101, 9.978, 2.14], [3.412, 8.305, 1.816], [9.15, 7.822, 10.607], [4.815, 2.791, 7.359], [3.184, 7.698, 9.377], [6.206, 1.938, 10.923], [2.149, 0.313, 7.685], [2.81, 11.333, 11.337], [10.075, 6.088, 7.308], [1.996, 3.24, 10.038], [11.699, 2.822, 6.932], [6.463, 0.191, 5.122], [9.322, 10.469, 7.91]], "O": [[0.009, 11.665, 2.881], [5.645, 2.625, 5.101], [7.283, 3.692, 7.147], [6.536, 1.53, 8.551], [7.694, 7.923, 0.635], [2.469, 10.324, 5.77], [5.436, 3.801, 9.938], [4.359, 0.537, 1.132], [6.221, 7.045, 6.788], [8.098, 7.825, 3.735], [1.835, 5.15, 2.257], [1.383, 7.798, 10.801], [3.65, 8.282, 4.125], [11.006, 8.671, 0.279], [10.713, 10.229, 5.99], [0.75, 0.86, 5.865], [0.324, 4.222, 11.424], [10.161, 10.443, 10.019], [4.35, 11.148, 3.876], [9.909, 6.06, 0.288], [8.219, 1.805, 4.558], [4.683, 3.305, 1.136], [10.356, 9.33, 3.002], [9.546, 1.075, 7.156], [8.45, 10.632, 4.47], [5.984, 11.4, 10.524], [2.375, 5.407, 9.223], [9.043, 11.747, 1.03], [11.025, 8.259, 8.69], [9.98, 3.667, 8.395], [2.139, 1.945, 0.317], [8.706, 5.911, 9.338], [11.209, 2.806, 4.178], [4.96, 9.527, 8.567], [2.779, 2.28, 2.966], [3.78, 0.898, 9.444], [8.614, 3.999, 3.248], [0.381, 5.124, 6.708], [5.264, 6.867, 10.326], [11.033, 7.544, 5.48], [5.553, 9.65, 1.749], [9.387, 4.554, 5.639], [7.581, 3.948, 0.477], [8.517, 8.578, 6.607], [2.337, 3.101, 7.485], [2.334, 7.305, 7.139], [1.042, 8.028, 2.352], [2.216, 10.394, 1.963], [6.683, 0.243, 2.655], [10.878, 5.429, 3.077], [6.38, 5.087, 4.182], [3.698, 9.212, 11.337], [7.558, 8.805, 9.179], [8.625, 1.973, 10.168], [0.533, 10.858, 11.679], [5.575, 9.501, 5.623], [10.277, 2.516, 0.943], [4.461, 5.02, 7.329], [4.462, 0.414, 6.857], [0.586, 1.599, 9.123], [2.756, 5.17, 5.075], [4.845, 6.314, 2.167], [1.573, 10.059, 8.967], [7.049, 10.963, 7.378]]}}, "run_times": ["melt and quench on the learned potential PET-MAD-S 1.6 (with VASP's single points, to correct its pressure), 6 runs (99 to 104 atoms): 6,802 to 14,151 s each on 4 vCPUs (AMD EPYC).", "r²SCAN+rVV10 relaxation in VASP, 6 runs (99 to 104 atoms): 569 to 3,558 s each on 16 vCPUs (AMD EPYC, Intel Xeon).", "r²SCAN response to a field in VASP, 4 runs (99 to 104 atoms): 2,165 to 5,067 s each on 16 vCPUs (AMD EPYC, Intel Xeon).", "r²SCAN+rVV10 force constants in VASP, 4 runs (99 to 104 atoms): 2,942 to 4,269 s each on 16 vCPUs (AMD EPYC).", "r²SCAN+rVV10 elastic constants in VASP, 5 runs (99 to 104 atoms): 2,503 to 5,870 s each on 16 vCPUs (AMD EPYC, Intel Xeon).", "HSE06 levels in VASP, 4 runs (99 to 104 atoms): 331 to 640 s each on 16 vCPUs (AMD EPYC, Intel Xeon).", "r²SCAN optical spectrum in VASP, 4 runs (99 to 104 atoms): 1,076 to 2,355 s each on 16 vCPUs (AMD EPYC, Intel Xeon).", "r²SCAN response to a field in VASP (again, by damped steps, as the Born charges had missed their sum rule) (99 atoms): 4,880 s on 16 vCPUs (AMD EPYC).", "r²SCAN+rVV10 elastic constants in VASP, with no result: 5,540 s on 16 vCPUs (AMD EPYC)."]}